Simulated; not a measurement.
{"formula": "CoP", "space_group": "Pnma", "property": "the elastic constants, and the bulk, shear and Young's moduli, in a hybrid", "method": {"name": "small strains in a hybrid, starting from the crystal as relaxed in r²SCANh", "program": "dft", "run_in": "r²SCANh", "in_general": "The crystal is strained slightly along each independent direction, in the hybrid that relaxed it and its own magnetic order. Each cell's atoms are relaxed on a coarse k-mesh, and r²SCAN's change of stress on a fine one corrects for that, except in a magnetic or correlated insulator, or where a strain nearly closes r²SCAN's gap. The moduli are Hill's means at 0 K. The DFT code relaxes the crystal and each strained cell's atoms, and gives the stresses. Our own scripts combine them and fit the constants.", "caveats": ["Those differ slightly, which adds to the error of any difference between the runs, and can by itself fail a check."]}, "caution": "Some of these results are doubtful; see the notes after them.", "structure": {"cell": {"a": 5.01, "b": 3.229, "c": 5.509}, "sites": [["Co", "4c", -0.0027, 0.25, 0.2014], ["P", "4c", 0.1905, 0.25, 0.5798]], "relaxed_in": "r²SCANh", "starting_structure": "a measured one from the Crystallography Open Database"}, "values": {"bulk_modulus_in_GPa": 208, "shear_modulus_in_GPa": 127, "Young's_modulus_in_GPa": 316}, "notes_on_the_results": {"notes": ["The DFT code strained the relaxed crystal in r²SCANh. Its largest moment is 0.36 μB. Its stresses are corrected for a coarse k-mesh by runs of r²SCAN. r²SCAN has next to no gap there, so a second coarse mesh checks that correction. With unscreened exchange a metal's shear constants may be further off. HSE06 is poor for d metals. In a magnetic alloy or element, r²SCANh has several states of the d orbitals, and one of lower symmetry may lie below this one. In our tests in HSE06 one did in four of eight such metals, by 0.04 to 0.21 eV per atom.", "Elastic constants in GPa (atoms relaxed under strains of about 2%, x along a and y in the plane of a and b): C₁₁ = 403, C₁₂ = 112, C₁₃ = 97.2, C₂₂ = 363, C₂₃ = 162, C₃₃ = 361, C₄₄ = 115, C₅₅ = 152, C₆₆ = 124.", "A polycrystal, by Hill's mean: bulk modulus 208 GPa, shear modulus 127 GPa, Young's modulus 316 GPa, Poisson's ratio 0.25.", "With 250 k-points on the coarse mesh in place of 160, the bulk and shear moduli are 209 and 125 GPa, and single strains' stiffnesses move by up to 5%.", "Held at r²SCANh's lattice and not its own, and with its atoms relaxed, r²SCAN gives a bulk modulus of 213 GPa and a shear modulus of 123 GPa."], "on_the_method": {"caveats": ["The DFT code strained the relaxed crystal in r²SCANh. Its largest moment is 0.36 μB. Its stresses are corrected for a coarse k-mesh by runs of r²SCAN.", "With 250 k-points on the coarse mesh in place of 160, the bulk and shear moduli are 209 and 125 GPa, and single strains' stiffnesses move by up to 5%.", "r²SCAN has next to no gap there, so a second coarse mesh checks that correction. With unscreened exchange a metal's shear constants may be further off. HSE06 is poor for d metals. In a magnetic alloy or element, r²SCANh has several states of the d orbitals, and one of lower symmetry may lie below this one. In our tests in HSE06 one did in four of eight such metals, by 0.04 to 0.21 eV per atom."]}}, "run_times": {"this_calculation": ["r²SCAN relaxation in a fixed cell for the elastic constants, 7 runs (8 atoms, 3,528 k-points, spin-polarised): from 2.4 min (5 steps) to 8.9 min (6 steps) on 16 vCPUs, summing to 37 min.", "r²SCANh relaxation in a fixed cell for the elastic constants, 7 runs (8 atoms, 160 k-points, spin-polarised): from 4.1 min (4 steps) to 9.4 min (5 steps) on 16 vCPUs, summing to 48 min.", "r²SCAN single point for the elastic constants, 20 runs (8 atoms, spin-polarised): from 22 s to 43 s (both of those: 250 k-points) on 4 vCPUs (AMD EPYC), summing to 11 min.", "r²SCAN single point for the elastic constants, 7 runs (8 atoms, 3,528 k-points, spin-polarised): 50 s to 2.7 min each on 16 vCPUs, summing to 11 min.", "r²SCANh single point for the elastic constants, 6 runs (8 atoms, 250 k-points, spin-polarised): 1.9 to 3.7 min each on 16 vCPUs, summing to 17 min.", "Together these used 31 vCPU-hours."]}}